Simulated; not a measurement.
{"formula": "Li2TaNbS4", "space_group": "P-6m2", "property": "electric field gradients and quadrupole couplings", "method": {"name": "r²SCAN", "program": "dft", "known_error": "In our tests on 74 crystals, 83 quadrupole couplings of various elements lay typically 10% from the measured ones, and within 25% four times in five, though small ones can be far off."}, "notes": ["The gradients are for atoms at rest. Vzz is the tensor's principal value of largest size. A coupling is the size of eQVzz/h, for the isotope's tabulated quadrupole moment Q (Stone, IAEA, INDC(NDS)-0833, 2021). A site's number counts its element's sites in the structure's order.", "Spin–orbit coupling is left out, which can move the gradients at and beside Ta. In our tests it moved some heavy elements' by next to nothing, and Bi's in Bi₂Se₃ by over half."], "values": {"sites": {"Li": {"Vzz_1e21_V_per_m2": -0.052, "asymmetry": 0.0, "isotope": "7Li", "quadrupole_coupling_size_MHz": 0.051, "highest_NQR_line_MHz": 0.025}, "Ta": {"Vzz_1e21_V_per_m2": -6.75, "asymmetry": 0.0, "isotope": "181Ta", "quadrupole_coupling_size_MHz": 518, "highest_NQR_line_MHz": 111}, "Nb": {"Vzz_1e21_V_per_m2": -3.03, "asymmetry": 0.0, "Vzz_axis": "along c", "isotope": "93Nb", "quadrupole_coupling_size_MHz": 23.5, "highest_NQR_line_MHz": 3.91}, "S1": {"Vzz_1e21_V_per_m2": -1.7, "asymmetry": 0.0, "isotope": "33S", "quadrupole_coupling_size_MHz": 2.85, "highest_NQR_line_MHz": 1.43}, "S2": {"Vzz_1e21_V_per_m2": -1.99, "asymmetry": 0.0, "isotope": "33S", "quadrupole_coupling_size_MHz": 3.35, "highest_NQR_line_MHz": 1.67}}}, "structure": {"cell": {"a": 3.359, "c": 12.9}, "sites": [["Li", "2g", 0, 0, 0.2498], ["Ta", "1a", 0, 0, 0], ["Nb", "1b", 0, 0, 0.5], ["S", "2h", "1/3", "2/3", 0.1216], ["S", "2i", "2/3", "1/3", 0.3778]], "relaxed_in": "r²SCAN", "starting_structure": "a calculated one from the Open Quantum Materials Database"}, "ground_state": {"method": "r²SCAN", "program": "dft", "energy_above_hull_meV_per_atom": 0, "magnetic_order": "none"}, "notes_on_the_results": {"notes": ["By Löwdin's projections, Nb's d orbitals hold 4.21 electrons, and dxy + dx²−y² − (dxz + dyz)/2 − dz² is +0.02, with z along the axis of Vzz. These counts move charge from anions to cations, so they compare only between sites with like neighbours, and to about 0.03 electron. A positive imbalance makes Vzz more positive, but uneven p orbitals, which aren't counted, often outweigh it.", "The remaining notes are on the crystal's structure and ground state.", "At its size, the gap in r²SCAN is typically 20 to 40% too narrow, by our tests, and can be under half the real one."]}, "run_times": {"this_property": ["r²SCAN single point with electric field gradients (8 atoms, 363 k-points): 16 s on 4 vCPUs (Intel Xeon).", "r²SCAN single point (8 atoms, 363 k-points): 17 s on 4 vCPUs (Intel Xeon).", "Together these used 2.2 vCPU-minutes."]}}